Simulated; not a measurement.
{"formula": "Ba2SrAlO", "space_group": "P4/mmm", "property": "relaxed structure and formation energy", "method": {"name": "r²SCAN+rVV10", "program": "dft"}, "notes": ["A learned potential took the relaxation's first steps, and DFT finished it. No distortion of lower symmetry was looked for, except any that an order of spins or orbitals brings, so the crystal may be unstable against one.", "The hull is built from a list of measured and predicted phases of these elements, in the same method. Most of those were relaxed by a learned potential and then loosely by DFT, which in a few left the potential's cell as it was.", "The states at the Fermi level are averaged over about 0.1 eV.", "The formation energy is relative to bcc Ba, fcc Sr (ferromagnetic in r²SCAN+rVV10, unlike the real metal; the moments lower that metal by about 8 meV per Sr atom), fcc Al and O₂ molecules.", "Our list of phases has no other structure of this formula, so none was compared.", "r²SCAN+rVV10 can give a metal moments that are too large, or that the real one lacks, and can choose the wrong order."], "structure": {"cell": {"a": 5.519, "c": 5.034}, "sites": [["Ba", "2e", 0, 0.5, 0.5], ["Sr", "1a", 0, 0, 0], ["Al", "1c", 0.5, 0.5, 0], ["O", "1b", 0, 0, 0.5]], "relaxed_in": "r²SCAN+rVV10", "before_relaxation": {"source": "a calculated one from the Alexandria database", "space_group": "P4/mmm", "cell": {"a": 5.603, "c": 5.061}, "sites": [["Ba", "2e", 0, 0.5, 0.5], ["Sr", "1a", 0, 0, 0], ["Al", "1c", 0.5, 0.5, 0], ["O", "1b", 0, 0, 0.5]]}}, "values": {"formation_energy_eV_per_atom": -1.261, "energy_above_hull_meV_per_atom": 65, "cohesive_energy_eV_per_atom": 3.86, "band_gap_eV": 0.0, "states_at_fermi_level_per_eV_per_atom": 0.35, "unenhanced_sommerfeld_coefficient_mJ_per_K2_per_mol_of_atoms": 0.83, "density_g_per_cm3": 4.39, "volume_Å3_per_atom": 30.66, "magnetic_order": "antiferromagnetic", "kind_of_order_is_decided_in_this_method": true, "net_moment_μB_per_formula_unit": 0.0, "dimensions_of_bonding": 3, "is_polar": false, "nearest_neighbours_Å": {"Sr–O": 2.52, "Ba–O": 2.76, "Ba–Al": 3.73}, "neighbours": {"Ba": "2 O at 2.76 Å (180° apart), 4 Sr at 3.73 Å and 4 Al at 3.73 Å", "Sr": "2 O at 2.52 Å (180° apart), 8 Ba at 3.73 Å and 4 Al at 3.90 Å", "Al": "8 Ba at 3.73 Å and 4 Sr at 3.90 Å [cuboctahedron]", "O": "2 Sr at 2.52 Å and 4 Ba at 2.76 Å [OSr₂Ba₄ octahedron]"}, "shortest_distances_of_other_pairs_Å": {"Ba–Ba": 3.9}, "lowest_mixture_of_other_formulas": [{"formula": "SrO", "space_group": "Fm-3m", "share_of_atoms": 0.4, "formation_energy_eV_per_atom": -3.043, "structure_is_from": "the Materials Project"}, {"formula": "Ba4Al5", "space_group": "P6_3/mmc", "share_of_atoms": 0.36, "formation_energy_eV_per_atom": -0.304, "structure_is_from": "the Materials Project"}, {"formula": "Ba", "share_of_atoms": 0.24}], "energy_above_that_mixture_meV_per_atom": 65}, "notes_on_the_results": {"on_the_method": {"known_error": "On compounds with a large volume per atom in our tests, it missed measured formation enthalpies by 0.06 eV per atom and volumes by 1.7% on average. Its competing phases and elements may have used any of our builds. Put on one zero, their energies agreed within 0.13 meV per atom in nine of ten, but about one magnetic run in fifty ended in another state."}}, "run_times": {"relaxation_and_ground_state": ["The learned potential PET-MAD, first guess at the structure, which DFT may not use (5 atoms): 15 s on 4 vCPUs (AMD EPYC).", "r²SCAN+rVV10 single point, 10 runs: from 7 s (5 atoms, 200 k-points, light settings) to 31 s (5 atoms, 588 k-points, spin-polarised) on 4 vCPUs (Intel Xeon), summing to 2.9 min.", "r²SCAN+rVV10 single point, 3 runs (10 atoms, spin-polarised): from 10 s to 18 s (both of those: 128 k-points, light settings) on 16 vCPUs (Intel Xeon), summing to 39 s.", "r²SCAN+rVV10 relaxation, 2 runs (spin-polarised, 5 steps): 12 s (5 atoms, 250 k-points) and 23 s (10 atoms, 128 k-points) on 16 vCPUs (Intel Xeon).", "r²SCAN+rVV10 single point with band energies (10 atoms, 294 k-points, bands at 97 k-points, spin-polarised): 17 s on 16 vCPUs (Intel Xeon).", "Together these used 37 vCPU-minutes."]}}